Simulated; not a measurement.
{"formula": "Ti2Co3Ir3", "space_group": "Pmmm", "property": "magnetic ground state among collinear orders", "method": {"name": "r²SCAN", "program": "dft", "known_error": "On metals of V to Ni other than oxides and halides in our tests, it told rightly whether a magnet has a net moment or is an antiferromagnet in 82 of 96, made strong magnets' net moments 14% too large on average, and gave moments to 13 of 22 that have no magnetic order. Its competing phases and elements may have used any of our builds. Put on one zero, their energies agreed within 0.13 meV per atom in nine of ten, but about one magnetic run in fifty ended in another state."}, "notes": ["The moments are spins alone, and a site's is that within a sphere whose radius is about 0.4 of its atom's shortest bond.", "A label such as Co1 counts that element's sites, in the structure's order.", "The values with spin–orbit coupling rest on a further run, with no atom moved and the spins started along c. All the others leave it out.", "r²SCAN puts the magnetic metals Cr, Fe and Co too low in energy beside many of their compounds, so one that has been made can seem unstable, most of all where that element is among its competing phases.", "Plain r²SCAN's moments in the antiferromagnetic metals that we tested were about right where the measured ones are large, but 1 to 2 μB too high where those are about 2 μB or less. Plain r²SCAN also gives moments, small or large, to many metals that have no magnetic order."], "caution": "Some of these results are doubtful; see the notes after them.", "values": {"magnetic_order": "antiferromagnetic", "kind_of_order_is_decided_in_this_method": true, "net_moment_μB_per_formula_unit": 0.0, "site_moments_μB": {"Co1": [1.6, -1.6], "Co2": [1.57, -1.57], "Ir1": [0.06, -0.06]}, "with_spin_orbit": {"sizes_of_spin_moments_μB": {"Co": 1.56}}, "without_it_on_the_same_k_points": {"sizes_of_spin_moments_μB": {"Co": 1.57}}, "list_of_orders": [{"order": "the ground state's order (spins opposed in all of the Co1–Co2 pairs at 2.65 Å, all of the Co1–Co1 pairs at 3.73 Å and 2/3 of the Co2–Co2 pairs at 3.73 Å)", "energy_meV_per_magnetic_atom": -46}, {"order": "spins opposed in all of the Co1–Co2 pairs at 2.65 Å, none of the Co1–Co1 pairs at 3.73 Å and none of the Co2–Co2 pairs at 3.73 Å", "energy_meV_per_magnetic_atom": -20}, {"order": "parallel spins", "energy_meV_per_magnetic_atom": 0}]}, "structure": {"cell": {"a": 3.728, "b": 3.839, "c": 7.375}, "sites": [["Ti", "2q", 0, 0, 0.2502], ["Co", "1b", 0.5, 0, 0], ["Co", "2t", 0.5, 0.5, 0.2471], ["Ir", "1d", 0.5, 0, 0.5], ["Ir", "1e", 0, 0.5, 0], ["Ir", "1g", 0, 0.5, 0.5]], "relaxed_in": "r²SCAN", "starting_structure": "a calculated one from the Alexandria database"}, "ground_state": {"method": "r²SCAN", "program": "dft", "energy_above_hull_meV_per_atom": 82}, "notes_on_the_results": {"notes": ["By their coarse meshes of k-points, the list's energies can be several meV off.", "Spins are opposed in all of the Co1–Co2 pairs at 2.65 Å and in none of the Co2–Co2 pairs at 3.65 Å. The spins form alternating (120) layers, 1.7 Å apart.", "This is the lowest state found from 25 collinear starts. The list's distances and energies, per Co, are from rougher runs with fewer k-points, on one structure close to the final one. With the two compared states relaxed and with the full k-points, this state lies 8.0 meV per Co below parallel spins. The list leaves out further states, from +8.1 up."]}}